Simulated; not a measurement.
{"material": "ScIn₃ on InGaAs₂(001)", "family": "metallic compounds on III–V and II–VI semiconductors", "design": {"semiconductor": "InGaAs2", "face": "(001)", "contact": "ScIn3"}, "name": "ScIn₃ on InGaAs₂(001)", "semiconductor": "InGaAs2", "semiconductor_face": "(001)", "contact": "ScIn3", "contact_structure": "relaxed from COD 1539387", "contact_space_group": "Pm-3m", "spin": "none, so any magnetic order is left out", "terminating_element": null, "segregated_element": null, "method": "Periodic cells of alternating semiconductor and contact, each with two interfaces and its own orientation of the contact, which takes the strain. The learned potential PET-MAD chose each cell's endings and arrangement. Our DFT code then relaxed all but the semiconductor's middle in r²SCAN (PAW, 480 eV). A barrier joins r²SCAN's Fermi level to the bulk's HSE06 band edges through the electrostatic potential in that middle, with spin–orbit coupling in the valence edge. It and the interface energy are means of the cell's two interfaces. The interface energy is against the bulk semiconductor and the strained contact, whose strain energy is the learned potential's, at the chemical potentials given, which are in the middle of any range that is left free, and against the pure element for any added atoms. That with no reservoir has each cell at the potentials that favour it least, of those that the two crystals allow with the difference between the two mixed elements held as given. A relaxation has settled once its forces are under 0.12 eV/Å and the next step promises under 0.03 eV, or once they are under 0.35 eV/Å and two steps have gained under 0.03 eV.", "check_against_measurements": {"summary": "This method failed its comparison with measurements on such contacts. Against 47 published barriers of cleanly laid contacts on III–V crystals, nearly all pure metals and two on an antimony-covered face, it was 0.30 eV off (root mean square), and 0.19 eV too low on average. The difference between two contacts on one crystal was 0.22 eV off, which is worse than the 0.17 eV of predicting none, though the difference between two semiconductors under one metal did beat that. These compounds, the ordered alloys and interface energies are unchecked. So these values are this method's, and aren't known to be a real contact's.", "properties": {}}, "notes": ["arsenic's chemical potential is against its layers as r²SCAN relaxed them, which lie much further apart than in grey arsenic", "every interface is clean and at 0 K; the search lets the outer 3 to 4 Å of each crystal mix, which for a reactive metal can take up most or all of the contact, as that may be only 11 Å thick", "the search is short and can miss the lowest arrangement, and the barriers have no image lowering or band bending", "the k-mesh is shifted to leave out the zone's centre, so states at a band's very edge aren't sampled; a negative barrier means that the Fermi level lies in the band, and its size is rough", "VASP supplied the band edges' small steps from the k-mesh to the true extrema, and the spin–orbit shift", "the two mixed elements' chemical potentials differ as the energies of formation of InAs and GaAs do, or as nearly as the contact allows", "InGaAs₂ is an ordered crystal, which stands for the alloy with equal parts"], "caution": "Some of these results are doubtful; see the notes after them.", "electron_barrier_eV": -0.49, "hole_barrier_eV": 1.0, "hse06_band_gap_eV": 0.52, "interface_energy_J_per_m2": 0.25, "interface_energy_with_no_reservoir_J_per_m2": 0.91, "values_are": "means over the cells", "cells_without_a_result": 0, "barrier_standard_error_eV": 0.14, "barrier_standard_error_is": "from the 0.14 eV by which such a contact's cells usually scatter", "chemical_potentials_against_the_elements_eV": {"In": -0.27, "Ga": -0.4, "As": -0.46, "Sc": -0.81}, "cells": [{"contact_face": "(100)", "contact_strains_percent": [3.5, 3.5], "area_angstrom2": 86.3, "formula": "As45Ga20In59Sc20", "electron_barrier_eV": -0.49, "hole_barrier_eV": 1.0, "interface_energy_J_per_m2": 0.25, "rough_electron_barriers_at_the_semiconductors_upper_and_lower_faces_from_the_field_in_its_middle_eV": [-0.37, -0.6], "k_mesh": [4, 4, 1], "largest_force_eV_per_angstrom": 0.078, "relaxation_settled": true, "thickest_mixed_layer_angstrom": 1.8, "contact_atoms": 59, "contact_atoms_over_3.6_angstrom_from_the_semiconductors": 36, "structure_from_the_learned_potential": {"lattice_angstrom": [[4.154, 8.308, 0.0], [-8.308, 4.154, 0.0], [-1.597, 2.51, 41.233]], "species": ["In", "In", "In", "In", "In", "In", "In", "In", "Sc", "Sc", "Sc", "In", "Sc", "In", "In", "As", "As", "As", "As", "As", "Sc", "Sc", "In", "In", "In", "In", "In", "As", "As", "As", "As", "As", "Ga", "Ga", "Ga", "Ga", "Ga", "As", "As", "As", "As", "As", "In", "In", "In", "In", "In", "As", "As", "As", "As", "As", "Ga", "Ga", "Ga", "Ga", "Ga", "As", "As", "As", "As", "As", "In", "In", "In", "In", "In", "As", "As", "As", "As", "As", "Ga", "Ga", "Ga", "Ga", "Ga", "As", "As", "As", "As", "As", "In", "In", "In", "In", "In", "As", "As", "As", "As", "As", "Ga", "Ga", "Ga", "Ga", "Ga", "Sc", "Sc", "As", "As", "As", "As", "As", "Sc", "In", "In", "In", "Sc", "Sc", "Sc", "In", "In", "In", "In", "In", "In", "In", "In", "In", "Sc", "Sc", "Sc", "Sc", "In", "In", "In", "In", "In", "In", "In", "In", "In", "In", "In", "In", "Sc", "Sc", "Sc", "Sc", "In", "In", "In", "In"], "cartesian_positions_angstrom": [[-7.313, 5.626, -16.168], [-4.381, 6.683, -16.154], [-3.309, 3.336, -16.038], [-2.135, 10.657, -16.033], [-0.125, 4.572, -16.002], [-5.368, 9.743, -16.027], [1.861, 8.65, -15.954], [-1.108, 7.629, -15.936], [-4.197, 11.92, -14.161], [-2.496, 5.481, -14.122], [1.118, 6.258, -13.644], [-0.506, 2.537, -13.71], [-0.01, 9.642, -13.59], [-3.923, 8.401, -13.576], [-5.485, 4.817, -13.643], [-2.394, 10.612, -12.541], [-1.097, 6.959, -12.46], [-2.776, 3.442, -12.328], [2.301, 8.223, -12.086], [1.828, 4.144, -12.072], [-0.64, 4.663, -11.128], [-3.726, 12.265, -10.734], [-5.83, 6.007, -10.798], [2.112, 6.151, -10.326], [-2.186, 1.919, -10.234], [-2.019, 9.789, -10.053], [-2.114, 7.081, -9.985], [0.154, 2.069, -8.946], [0.036, 6.152, -8.682], [-4.172, 10.482, -8.627], [-4.215, 6.282, -8.71], [0.008, 10.386, -8.57], [-4.127, 4.223, -7.303], [-4.191, 8.296, -7.279], [-0.01, 0.133, -7.285], [0.01, 4.087, -7.309], [0.018, 8.296, -7.248], [-6.222, 4.173, -5.96], [2.06, 4.147, -5.936], [2.089, 8.311, -5.925], [-2.058, 4.145, -5.952], [-2.089, 8.301, -5.946], [-2.077, 10.385, -4.323], [-6.231, 6.231, -4.323], [2.077, 6.231, -4.323], [-2.077, 2.077, -4.323], [-2.077, 6.231, -4.323], [-4.154, 2.077, -2.726], [-4.154, 6.231, -2.726], [-4.154, 10.385, -2.726], [0.0, 2.077, -2.726], [0.0, 6.231, -2.726], [-4.154, 4.154, -1.363], [-4.154, 8.308, -1.363], [0.0, 0.0, -1.363], [0.0, 4.154, -1.363], [0.0, 8.308, -1.363], [-6.231, 4.154, 0.0], [2.077, 4.154, 0.0], [2.077, 8.308, 0.0], [-2.077, 4.154, 0.0], [-2.077, 8.308, 0.0], [-2.077, 10.385, 1.597], [-6.231, 6.231, 1.597], [2.077, 6.231, 1.597], [-2.077, 2.077, 1.597], [-2.077, 6.231, 1.597], [-4.154, 2.077, 3.195], [-4.154, 6.231, 3.195], [-4.154, 10.385, 3.195], [0.0, 2.077, 3.195], [0.0, 6.231, 3.195], [-4.154, 4.154, 4.557], [-4.154, 8.308, 4.557], [0.0, 0.0, 4.557], [0.0, 4.154, 4.557], [0.0, 8.308, 4.557], [-6.227, 4.164, 5.92], [2.07, 4.165, 5.942], [2.077, 8.305, 5.943], [-2.081, 4.129, 5.942], [-2.069, 8.28, 5.951], [-2.031, 10.398, 7.488], [-6.276, 6.235, 7.505], [2.011, 6.234, 7.54], [-2.14, 2.062, 7.546], [-2.029, 6.19, 7.542], [-4.135, 10.621, 9.057], [-4.176, 6.112, 9.07], [-0.041, 2.209, 9.152], [-0.032, 10.189, 9.184], [0.004, 6.148, 9.25], [-4.005, 8.355, 9.973], [-0.158, 0.352, 10.653], [-0.046, 8.179, 10.638], [0.216, 4.141, 10.671], [-3.86, 3.668, 10.821], [-4.386, 6.087, 11.821], [-3.793, 10.401, 11.884], [-5.785, 8.429, 11.855], [-6.274, 4.16, 11.88], [-2.297, 8.071, 11.884], [1.98, 8.307, 12.171], [-0.697, 4.051, 12.974], [1.206, 6.022, 13.582], [-0.701, 9.264, 14.108], [-6.834, 6.872, 14.154], [-2.952, 5.034, 14.296], [-1.778, 1.836, 14.262], [-3.848, 8.122, 14.421], [-5.851, 3.973, 14.536], [-4.542, 11.23, 14.601], [-1.601, 6.993, 16.259], [1.341, 8.005, 16.338], [2.3, 4.94, 16.41], [-0.697, 3.976, 16.446], [-3.722, 2.895, 16.492], [0.324, 0.917, 16.54], [-2.639, 10.043, 16.578], [-4.846, 6.071, 16.635], [-5.86, 3.904, 18.661], [-1.749, 1.807, 18.673], [-3.81, 8.097, 18.69], [0.348, 6.001, 18.691], [-6.949, 7.086, 18.716], [-2.712, 4.985, 18.628], [-4.881, 11.175, 18.574], [-0.654, 9.04, 18.663], [-4.833, 5.988, 20.813], [-0.721, 3.919, 20.868], [-2.788, 10.142, 20.806], [1.416, 8.077, 20.843], [-7.966, 4.941, 20.8], [-3.788, 2.878, 20.797], [-5.874, 9.122, 20.864], [-1.756, 7.04, 20.836], [-5.856, 3.861, 22.906], [-1.743, 1.846, 22.984], [-3.811, 8.056, 22.999], [0.328, 6.062, 22.931], [-6.893, 6.949, 22.984], [-2.791, 4.957, 23.065], [-4.81, 11.204, 23.039], [-0.708, 9.14, 23.036]]}, "structure_relaxed_in_r2scan": {"lattice_angstrom": [[4.154, 8.308, 0.0], [-8.308, 4.154, 0.0], [-1.588, 2.47, 41.287]], "species": ["In", "In", "In", "In", "In", "In", "In", "In", "Sc", "Sc", "Sc", "In", "Sc", "In", "In", "As", "As", "As", "As", "As", "Sc", "Sc", "In", "In", "In", "In", "In", "As", "As", "As", "As", "As", "Ga", "Ga", "Ga", "Ga", "Ga", "As", "As", "As", "As", "As", "In", "In", "In", "In", "In", "As", "As", "As", "As", "As", "Ga", "Ga", "Ga", "Ga", "Ga", "As", "As", "As", "As", "As", "In", "In", "In", "In", "In", "As", "As", "As", "As", "As", "Ga", "Ga", "Ga", "Ga", "Ga", "As", "As", "As", "As", "As", "In", "In", "In", "In", "In", "As", "As", "As", "As", "As", "Ga", "Ga", "Ga", "Ga", "Ga", "Sc", "Sc", "As", "As", "As", "As", "As", "Sc", "In", "In", "In", "Sc", "Sc", "Sc", "In", "In", "In", "In", "In", "In", "In", "In", "In", "Sc", "Sc", "Sc", "Sc", "In", "In", "In", "In", "In", "In", "In", "In", "In", "In", "In", "In", "Sc", "Sc", "Sc", "Sc", "In", "In", "In", "In"], "cartesian_positions_angstrom": [[-7.34, 5.615, -16.202], [-4.382, 6.702, -16.201], [-3.313, 3.381, -15.992], [-2.151, 10.653, -16.002], [-0.154, 4.553, -15.989], [-5.341, 9.785, -16.035], [1.872, 8.686, -15.914], [-1.104, 7.668, -15.941], [-4.187, 11.96, -14.124], [-2.535, 5.618, -14.115], [1.172, 6.202, -13.62], [-0.49, 2.534, -13.676], [-0.03, 9.555, -13.509], [-3.998, 8.448, -13.565], [-5.463, 4.837, -13.736], [-2.386, 10.644, -12.536], [-1.055, 7.048, -12.466], [-2.859, 3.463, -12.436], [2.283, 8.242, -12.036], [1.79, 4.128, -12.0], [-0.714, 4.695, -11.226], [-3.764, 12.282, -10.708], [-5.77, 5.923, -10.867], [2.045, 6.162, -10.311], [-2.122, 2.033, -10.276], [-2.012, 9.85, -10.027], [-2.116, 7.138, -10.001], [0.186, 2.028, -8.863], [-0.003, 6.149, -8.656], [-4.213, 10.462, -8.608], [-4.211, 6.255, -8.718], [0.068, 10.371, -8.566], [-4.119, 4.2, -7.31], [-4.199, 8.269, -7.282], [-0.012, 0.102, -7.272], [-0.001, 4.066, -7.321], [0.027, 8.284, -7.244], [-6.212, 4.161, -5.942], [2.05, 4.147, -5.926], [2.092, 8.308, -5.901], [-2.06, 4.147, -5.935], [-2.093, 8.305, -5.939], [-2.077, 10.385, -4.323], [-6.231, 6.231, -4.323], [2.077, 6.231, -4.323], [-2.077, 2.077, -4.323], [-2.077, 6.231, -4.323], [-4.154, 2.077, -2.726], [-4.154, 6.231, -2.726], [-4.154, 10.385, -2.726], [0.0, 2.077, -2.726], [0.0, 6.231, -2.726], [-4.154, 4.154, -1.363], [-4.154, 8.308, -1.363], [0.0, 0.0, -1.363], [0.0, 4.154, -1.363], [0.0, 8.308, -1.363], [-6.231, 4.154, 0.0], [2.077, 4.154, 0.0], [2.077, 8.308, 0.0], [-2.077, 4.154, 0.0], [-2.077, 8.308, 0.0], [-2.077, 10.385, 1.597], [-6.231, 6.231, 1.597], [2.077, 6.231, 1.597], [-2.077, 2.077, 1.597], [-2.077, 6.231, 1.597], [-4.154, 2.077, 3.195], [-4.154, 6.231, 3.195], [-4.154, 10.385, 3.195], [0.0, 2.077, 3.195], [0.0, 6.231, 3.195], [-4.154, 4.154, 4.557], [-4.154, 8.308, 4.557], [0.0, 0.0, 4.557], [0.0, 4.154, 4.557], [0.0, 8.308, 4.557], [-6.227, 4.168, 5.897], [2.067, 4.174, 5.919], [2.076, 8.302, 5.923], [-2.083, 4.136, 5.928], [-2.071, 8.288, 5.929], [-2.019, 10.404, 7.482], [-6.282, 6.241, 7.495], [2.001, 6.235, 7.548], [-2.127, 2.058, 7.544], [-2.035, 6.202, 7.545], [-4.132, 10.622, 9.013], [-4.19, 6.149, 9.036], [-0.033, 2.223, 9.138], [-0.024, 10.18, 9.157], [-0.013, 6.15, 9.239], [-4.014, 8.376, 9.971], [-0.141, 0.319, 10.594], [-0.036, 8.182, 10.644], [0.202, 4.146, 10.709], [-3.835, 3.725, 10.742], [-4.447, 6.116, 11.811], [-3.791, 10.404, 11.907], [-5.782, 8.481, 11.864], [-6.245, 4.136, 11.83], [-2.301, 8.081, 11.863], [1.993, 8.312, 12.136], [-0.656, 4.074, 13.037], [1.23, 6.072, 13.662], [-0.686, 9.265, 14.095], [-6.824, 6.875, 14.193], [-2.959, 5.016, 14.221], [-1.82, 1.814, 14.264], [-3.862, 8.127, 14.396], [-5.854, 4.006, 14.527], [-4.513, 11.284, 14.58], [-1.589, 6.986, 16.19], [1.346, 8.014, 16.323], [2.344, 4.946, 16.405], [-0.7, 3.953, 16.456], [-3.735, 2.904, 16.487], [0.315, 0.919, 16.572], [-2.635, 10.043, 16.544], [-4.803, 6.069, 16.626], [-5.869, 3.902, 18.649], [-1.777, 1.809, 18.709], [-3.79, 8.106, 18.698], [0.36, 6.026, 18.666], [-6.939, 7.107, 18.696], [-2.688, 5.012, 18.634], [-4.871, 11.164, 18.61], [-0.649, 9.049, 18.653], [-4.821, 5.981, 20.837], [-0.706, 3.928, 20.89], [-2.77, 10.152, 20.851], [1.418, 8.058, 20.856], [-7.946, 4.955, 20.821], [-3.808, 2.877, 20.836], [-5.887, 9.118, 20.875], [-1.728, 7.054, 20.845], [-5.86, 3.866, 22.987], [-1.754, 1.82, 22.998], [-3.78, 8.063, 23.019], [0.321, 6.062, 22.998], [-6.89, 6.924, 23.03], [-2.812, 4.942, 23.108], [-4.794, 11.199, 23.063], [-0.708, 9.149, 23.091]]}}], "notes_on_the_results": {"notes": ["at electron barriers under 0.17 eV the Fermi level is inside r²SCAN's own conduction band, whose electrons may hold the barrier up", "in its cell the two crystals have mixed, so the interface isn't abrupt: the barrier there is that of the mixed layer found, and not of the contact's own crystal and face, and the interface energy includes the heat of that reaction, as far as this thin cell and short search let it go", "the search could add or remove atoms at the chemical potentials given, as if from a reservoir, and the interface energy includes what that gained; had the two crystals been their only source, with pure elements left over or the alloy's proportions shifted, the same cells would give 0.91 J/m², or less if those elements reacted in turn", "along (001) this ordered alloy is a stack of pure planes, and the search tried only three of each face's four endings, so which parent compound's layer meets the contact, and a surplus of up to a plane, may come from that limit or from only a slight preference", "the calculated gap is 0.2 to 0.4 eV narrower than the measured one"]}, "run_times": ["structure search with the learned potential PET-MAD (144 atoms): 630 s on 16 vCPUs (AMD EPYC).", "r²SCAN relaxation in our DFT code (144 atoms): 173 s on 16 vCPUs (AMD EPYC).", "r²SCAN single point in our DFT code (144 atoms): 580 s on 60 vCPUs (AMD EPYC)."]}